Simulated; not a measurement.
{"formula": "Zr2Ta2Rh", "space_group": "I4/mmm", "property": "optical response and colour of a metal", "method": {"name": "r²SCAN", "program": "dft", "known_error": "In our tests on 21 metals, its reflectance near 633 nm missed the measured one by 4 percentage points in the median, but by 19 to 28 in copper, TiN and AuAl₂, and in an earlier test by 38 in VN."}, "notes": ["The spectrum is that of independent particles, without local fields or spin–orbit coupling. The free electrons' damping isn't calculated, but taken as 0.1 eV. The transitions between bands are smeared by 0.1 eV, and their lifetimes, which would smooth peaks and dips, are left out.", "A reflectance is a flat surface's at normal incidence, and the colour is that of its mirror reflection in daylight. They and ε are means over polarisations. The film is free-standing and has that mean ε, and the sunlight is AM1.5G. The sphere is far smaller than the wavelength, and a value for a range is a mean over photon energy.", "The lowest plasmon is taken as the first energy at which ε₁ rises through zero with an ε₂ under 2, or under 5 if that zero is sharp. The strongest peak of energy loss can lie far higher. Over 8 eV ε₁ often grazes zero, so the plasmon can be many eV wide, and another zero could have counted. Its energy hasn't been tested against measurement."], "values": {"unscreened_plasma_energy_of_free_electrons_eV": 4.54, "least_unscreened_plasma_energy_over_polarisations_eV": 3.0, "polarisation_of_plasmon_and_onset": "across c", "lowest_plasmon_eV": 19.41, "interband_onset_eV": null, "reflectance_percent": {"450 nm": 57, "550 nm": 56, "633 nm": 59, "650 nm": 60}, "permittivity_at_633_nm": {"ε1": -3.9, "ε2": 23}, "interband_ε2": {"0.5 eV": 83, "0.75 eV": 74, "1 eV": 55, "1.25 eV": 38, "1.5 eV": 30, "2 eV": 22, "3 eV": 14, "5 eV": 11}, "plasmonic_quality_−ε1/ε2_at_633_nm": 0.17, "colour_CIELAB": {"L*": 80, "a*": 2, "b*": 1, "C*": 2}, "sunlight_absorbed_by_an_opaque_piece_percent": 36, "daylight_through_a_10_nm_film_percent": 20, "width_of_hyperbolic_range_eV": 0.0, "absorption_of_a_small_sphere_in_water_um2_per_um3": {"400 to 700 nm": 14, "700 to 1350 nm": 4.0}, "mean_interband_ε2_from_800_to_2500_nm": 54}, "structure": {"cell": {"a": 3.34, "c": 16.751}, "sites": [["Zr", "4e", 0, 0, 0.4033], ["Ta", "4e", 0, 0, 0.2052], ["Rh", "2a", 0, 0, 0]], "relaxed_in": "r²SCAN", "starting_structure": "a calculated one from the Alexandria database"}, "ground_state": {"method": "r²SCAN", "program": "dft", "energy_above_hull_meV_per_atom": 26, "magnetic_order": "none"}, "notes_on_the_results": {"notes": ["The free electrons' plasma energy is 4.54 eV (5.1 across c and 3.0 along c). The plasmon is given for light polarised across c, where the crystal conducts best. That polarisation's ε₁ first rises through zero at 3.60 eV, but with an ε₂ of 12 that is too damped to count as a plasmon. The lowest zero that is sharp, or has little loss, is the plasmon at 19.41 eV.", "Up to 8 eV, the mean ε₂ of the transitions between bands has local peaks of 15 at 4.1 eV and 14 at 5.4 eV. For light polarised across c, the ε₂ of the transitions between bands is already over 1 at 0.3 eV, the lowest energy that is looked at, so no onset is given. A clear window, in which it stays under 1 just above the plasmon, is looked for only where the plasmon lies under 5 eV.", "The absorption of a small sphere of it in water has no strong, clear peak between 0.5 and 5 eV, but rises to 43 μm² per μm³ by 5 eV. The sphere's plasmon needs ε₁ near −3.5 and a small ε₂.", "From 0.3 eV, the lowest energy that is looked at, to 0.82 eV, ε₁ is negative for one polarisation and positive for another, and that is the widest of several such stretches. But to count as hyperbolic it has to be larger in size than ε₂ in both, and no such range is 0.05 eV wide. Within that stretch it comes nearest at 0.38 eV, where ε is −130 + 149i across c and 27 + 116i along c."]}, "run_times": {"this_property": ["r²SCAN single point with independent-particle optics (5 atoms, 675 k-points, 88 bands, k·p interpolation between the k-points): 57 s on 4 vCPUs (AMD EPYC)."]}}